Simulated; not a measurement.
{"series": "Selective deposition: each precursor, with no inhibitor, on two surfaces. The first is bare Mo(110), and the second is hydroxylated monoclinic ZrO₂(-111), with 4.5 bridging OH per nm²", "what_changes": "the precursor", "about": "These values are gathered from the members' own records, and the series may have further members that aren't given here. A pair of members is compared in the methods that have both. The methods disagree on it if two put it in opposite orders, each by more than any stated margin, and it's otherwise too close to tell if one is within that margin. Signs are counted likewise. A percentage is null where the mean size is within the margin. Agreement between methods doesn't show that they're right.", "quantities": [{"quantity": "log₁₀ of the precursor's uptake on the first surface over that on the second, at 250 °C", "methods_and_checks": ["Plane-wave PAW DFT, on periodic slabs. Learned potentials quenched any glass and proposed the poses and paths, and r²SCAN+rVV10 refined the lowest, so it gives the structures, bond lengths and charges. The other functionals' energies are single points on those structures, with hybrids only where the slab has a gap. A lower pose or path may exist, and only a few sorts of first reaction were searched. Rates are by transition-state theory, with the precursor at 10 Pa, and some vibrations only estimated. They can't exceed the collisions, so methods that reach that limit agree whatever their barriers. The precursor's uptake is how often an empty site gains it for at least a second. Where the bound molecule stays that long, every collision is assumed to count, less any that a calculated saddle before that state turns back. Otherwise it's the collisions times the chance of its likeliest reaction that leaves its central atom there. It has a range where a product can fall back or carry that atom off, or where the whole molecule, if it ignored its neighbours, would fill most sites but leaves within a second, as the further step that uses that state up takes a second or no time. Where r²SCAN+rVV10 has a by-product leave within that second, its calculated exit is the further step, and gives no range. A method that gives a member such a range has no value for it, so the tallies leave it out, and can overstate the agreement. An H that splits off on a metal is assumed not to return. rev-vdW-DF2 and optB88-vdW are close kin, so their agreement shows little. A star marks what is bound to the surface, and ·H a molecule or ligand that has taken up a hydrogen. This method's transition states missed our check against measurements: r²SCAN+rVV10 put 18 of 19, mostly of small molecules on silicon and metals, lower against the gas than experiments do, and was off by 0.38 eV on average (76% of their mean size, or 3.7 decades in a rate at 250 °C), and rev-vdW-DF2 by 0.30 eV (59%). A second check judged r²SCAN+rVV10's mean errors by pass marks that we fixed beforehand. Its measurements are mostly of small molecules, and its desorptions mostly of weakly bound ones, near 200 K. The 55 free-energy barriers to desorption from metals were 22% off, mostly too high, which passes, but is no better than guessing one value for all (rev-vdW-DF2 was 30% off, mostly too low, and misses). Without Au and Ag r²SCAN+rVV10's error is 32%, which would miss. The 31 on bare oxides and graphite were 18% off, which passes (rev-vdW-DF2 was 29% off, and misses). The 20 prefactors of desorption were 1.5 decades off, mostly too high, which only just passes, but is no better than guessing one value for all. The 16 free-energy barriers to a first reaction on metals were 26% off, mostly too low, which misses (rev-vdW-DF2 was 26% off, mostly too low, and misses). The 14 free-energy barriers to a layer's decomposition on metals were 51% off, mostly too high, which misses, and is no better than guessing one value for all (rev-vdW-DF2 was 50% off, and misses). The worst was four times too high, in a perfect layer that left its fragments no free site, and 3 more layers gave no value. The 10 chances that a precursor reacts at a collision were 4.2 decades off, too high in 8, which misses, and is no better than guessing one value for all (rev-vdW-DF2 was 4.0 decades off, too high in 8, and misses). About half of those references are our estimates from the dose that saturates a face, whereas the calculation is for its best site. The 12 chances that H₂ or CH₄ reacts at a collision with a metal were 1.6 decades off, too high in 12, which passes (rev-vdW-DF2 was 1.0 decades off, too high in 10, and passes). The 43 full layers' densities were 27% off, which misses. On metals the outcome was right for 42 of 43 molecules that react on heating, and 18 of 27 that leave whole, which misses. Another 5 of its slowest cases hadn't ended. No rate was checked for a precursor of Mo, Ru or Hf, on a native oxide, or for any precursor on a layer. Such calculations failed our test of whether they predict a measured selectivity. A kinetic rule, which we fixed beforehand, turned their energies into a call of growth on one surface, on the other, or with no selectivity. It was right for 22 of 50 published cases (44%), where always saying “no selectivity” is right for 25. Of the 25 selective cases it got 6 and had 3 backwards, and it called 9 of the other 25 selective. Where all the functionals agreed it was right for 19 of 38. On 24 further cases it got 11, as does that same guess. This tests the slabs, the energies and that rule together, and says nothing of any one energy's accuracy. The simpler comparisons of rates that are given here weren't tested themselves, and neither they nor the methods' agreement should be read as a forecast of whether or where a film grows. Each surface is one small, ideal patch, which is taken to stay as it is. A rate is that of the most reactive site that was found, however scarce, so a face with few such sites can seem as reactive as one with many. Steps, grain boundaries, dirt, later reactions, the precursor's decomposition in the gas and the growth of nuclei are left out, so a ratio of first steps' rates isn't a film's selectivity."], "members": [{"member": "Mo(CO)₆ [hexacarbonylmolybdenum]", "note": "By r²SCAN+rVV10, on Mo(110) the precursor binds by 5.4 eV and stays, and is assumed to be taken up at every collision, which is an upper limit, as any barrier on its way in is left out. On Mo(110) its bound state already has a bond far longer than in the gas, and so is partly reacted. On ZrO₂ the precursor is taken up by reacting (Mo(CO)₆ → Mo(CO)₅* + CO), at about 10^-4 s⁻¹, or at about 10^-2 s⁻¹ if the product of another path (Mo(CO)₆ → MoC₆O₆*, with new covalent bonds), which can fall back, is used up at once. Its calculated uptake is at least tenfold faster on Mo(110) by all 3 methods. Its binding on Mo(110) has these doubts. The bound molecule has a bond far longer than in the gas (Mo–C, by 22%), so it's only loosely called whole."}, {"member": "Mo(MeCp)(CO)₂(NO) [dicarbonyl(methylcyclopentadienyl)(nitrosyl)molybdenum]", "note": "By r²SCAN+rVV10, on Mo(110) the precursor binds by 6.8 eV and stays, and is assumed to be taken up at every collision, which is an upper limit, as any barrier on its way in is left out. On Mo(110) its bound state already has a bond far longer than in the gas, and so is partly reacted. On ZrO₂ the precursor is taken up by reacting (O–H* + Mo(MeCp)(CO)₂(NO) → O–Mo(CO)₂(NO)* + MeCpH), at about 10^-1 s⁻¹. Its calculated uptake is at least tenfold faster on Mo(110) by all 3 methods. Its binding on Mo(110) has these doubts. The bound molecule has a bond far longer than in the gas (N–O, by 24%), so it's only loosely called whole.", "r²SCAN+rVV10": 5.4, "rev-vdW-DF2": 7.7, "optB88-vdW": 4.6}, {"member": "Mo(NtBu)₂(NMe₂)₂ [bis(tert-butylimido)bis(dimethylamido)molybdenum]", "note": "By r²SCAN+rVV10, on Mo(110) the precursor binds by 5.3 eV and stays, and is assumed to be taken up at every collision, which is an upper limit, as any barrier on its way in is left out. On ZrO₂ the precursor is taken up by reacting (O–H* + Mo(NtBu)₂(NMe₂)₂ → O–Mo(NtBu)₂(NMe₂)* + HNMe₂), at about 10^4 s⁻¹. Its calculated uptake is within tenfold on the two by r²SCAN+rVV10 and optB88-vdW, but left undecided between the two by rev-vdW-DF2. It's over 1 s⁻¹ on both by all 3 methods. Its binding on ZrO₂ has these doubts. The face has rearranged under the bound molecule, in that 1 of its Zr–O bonds parted. The binding includes that, and no barrier to it was searched for. Its reaction on ZrO₂ has these doubts. A path with a saddle 0.46 eV lower was passed over, for its poorer product or its other stages.", "r²SCAN+rVV10": 0.0, "optB88-vdW": 0.0}, {"member": "Mo(cht)(CO)₃ [tricarbonyl(cycloheptatriene)molybdenum]", "note": "By r²SCAN+rVV10, on Mo(110) the precursor binds by 5.9 eV and stays, and is assumed to be taken up at every collision, which is an upper limit, as any barrier on its way in is left out. On Mo(110) its bound state already has a bond far longer than in the gas, and so is partly reacted. On ZrO₂ the precursor is taken up by reacting (O–H* + Mo(cht)(CO)₃ → O–Mo(CO)₃(cht·H)*), at about 10^-9 s⁻¹, or at about 10^2 s⁻¹ if that product, which can fall back, is used up at once. Its calculated uptake is at least tenfold faster on Mo(110) by all 3 methods. Its binding on Mo(110) has these doubts. The bound molecule has a bond far longer than in the gas (Mo–C, by 48%), so it's only loosely called whole. Its binding, and the barriers that count from it, are those of a molecule that has already opened or partly come apart. Its binding on ZrO₂ has these doubts. The face has rearranged under the bound molecule, in that 1 of its Zr–O bonds parted. The binding includes that, and no barrier to it was searched for. The lowest pose, at -1.24 eV in r²SCAN+rVV10, has one of the molecule's own bonds open. It isn't taken as the bound molecule, as a reaction's path opens such a bond on its way. That can be easy, and a molecule that settles in that pose is held more firmly, and may face higher barriers, than is given. The loss of its triene wasn't among the sorts that were searched, and might be faster than any that is given."}, {"member": "MoCl₅ [molybdenum pentachloride]", "note": "By r²SCAN+rVV10, on Mo(110) the precursor binds by 6.8 eV and stays, and is assumed to be taken up at every collision, which is an upper limit, as any barrier on its way in is left out. On ZrO₂ the precursor binds by 3.3 eV and stays, and is assumed to be taken up at every collision, which is an upper limit, as any barrier on its way in is left out. On ZrO₂ the face has to rearrange to reach its bound state. Its calculated uptake is within tenfold on the two by all 3 methods. It's over 1 s⁻¹ on both by all 3 methods. Its binding on Mo(110) has these doubts. The search for poses also met a reacted state (MoCl₅ → MoCl₃* + Cl* + Cl*) at about -7.7 eV in r²SCAN+rVV10, below the bound molecule and every product on the surface that is given. No path to it is given, so the molecule may be held more firmly than these values and rates suggest. Its binding on ZrO₂ has these doubts. The face has rearranged under the bound molecule, in that 1 of its Zr–O and 1 of its O–H bonds parted. The binding includes that, and no barrier to it was searched for. D3's coefficients for Mo switch near these structures, by a step of about 0.11 eV for each such atom, so HSE06-D3(BJ)'s values are less sure.", "r²SCAN+rVV10": 0.0, "rev-vdW-DF2": 0.0, "optB88-vdW": 0.0}, {"member": "MoCp₂H₂ [bis(cyclopentadienyl)dihydridomolybdenum]", "note": "By r²SCAN+rVV10, on Mo(110) the precursor binds by 3.6 eV and stays, and is assumed to be taken up at every collision, which is an upper limit, as any barrier on its way in is left out. On Mo(110) its bound state already has a bond far longer than in the gas, and so is partly reacted. On ZrO₂ the precursor is taken up by reacting (O–H* + MoCp₂H₂ → O–MoH₂(C₅H₅)* + CpH), at about 10^-6 s⁻¹. Its calculated uptake is at least tenfold faster on Mo(110) by all 3 methods. Its binding on Mo(110) has these doubts. The bound molecule has a bond far longer than in the gas (Mo–C, by 85%), so it's only loosely called whole. Its binding, and the barriers that count from it, are those of a molecule that has already opened or partly come apart. Its binding on ZrO₂ has these doubts. The face has rearranged under the bound molecule, in that 1 of its Zr–O bonds parted. The binding includes that, and no barrier to it was searched for.", "r²SCAN+rVV10": 9.9, "rev-vdW-DF2": 11.4, "optB88-vdW": 9.0}, {"member": "MoOCl₄ [tetrachlorooxomolybdenum]", "note": "By r²SCAN+rVV10, on Mo(110) the precursor is taken up by reacting (MoOCl₄ → MoOCl₃* + Cl*), at about 10^4 s⁻¹. On Mo(110) DFT didn't search for a barrier on the way to that path's start, so the rate may be too high. On ZrO₂ the precursor binds by 2.4 eV and stays, and is assumed to be taken up at every collision, which is an upper limit, as any barrier on its way in is left out. On ZrO₂ the face has to rearrange to reach its bound state. Its calculated uptake is within tenfold on the two by all 3 methods. It's over 1 s⁻¹ on both by all 3 methods. Its binding on Mo(110) has these doubts. No bound state of the whole molecule was found. The search for poses also met a reacted state (MoOCl₄ → MoOCl* + Cl* + Cl* + Cl*) at about -8.4 eV in r²SCAN+rVV10, below the bound molecule and every product on the surface that is given. No path to it is given, so the molecule may be held more firmly than these values and rates suggest. Its reaction on Mo(110) has these doubts. Its binding on ZrO₂ has these doubts. The face has rearranged under the bound molecule, in that 1 of its Zr–O bonds parted. The binding includes that, and no barrier to it was searched for.", "r²SCAN+rVV10": 0.0, "rev-vdW-DF2": 0.0, "optB88-vdW": 0.0}, {"member": "MoOF₄ [tetrafluorooxomolybdenum]", "note": "By r²SCAN+rVV10, on Mo(110) the precursor is taken up by reacting (MoOF₄ → MoOF₃* + F*), at about 10^4 s⁻¹. On Mo(110) DFT didn't search for a barrier on the way to that path's start, so the rate may be too high. On ZrO₂ the precursor binds by 3.1 eV and stays, and is assumed to be taken up at every collision, which is an upper limit, as any barrier on its way in is left out. On ZrO₂ the face has to rearrange to reach its bound state. Its calculated uptake is within tenfold on the two by all 3 methods. It's over 1 s⁻¹ on both by all 3 methods. Its binding on Mo(110) has these doubts. No bound state of the whole molecule was found, as the poses that DFT relaxed reacted. Its reaction on Mo(110) has these doubts. Its reaction energy is that of a lower form of the product, to which no way was calculated. Its binding on ZrO₂ has these doubts. The face has rearranged under the bound molecule, in that 1 of its Zr–O bonds parted. The binding includes that, and no barrier to it was searched for.", "r²SCAN+rVV10": 0.0, "rev-vdW-DF2": 0.0, "optB88-vdW": 0.0}, {"member": "MoO₂(acac)₂ [bis(acetylacetonato)dioxomolybdenum]", "note": "By r²SCAN+rVV10, on Mo(110) the precursor binds by 6.3 eV and stays, and is assumed to be taken up at every collision, which is an upper limit, as any barrier on its way in is left out. On Mo(110) its bound state already has a bond far longer than in the gas, and so is partly reacted. On ZrO₂ the precursor is taken up by reacting (O–H* + MoO₂(acac)₂ → O–MoO₂(acac)* + Hacac), at about 10^4 s⁻¹. Its calculated uptake is within tenfold on the two by all 3 methods. It's over 1 s⁻¹ on both by all 3 methods. Its binding on Mo(110) has these doubts. The bound molecule has a bond far longer than in the gas (Mo–O, by 22%), so it's only loosely called whole. One of its paths starts from a minimum at about -6.7 eV in r²SCAN+rVV10, which lies below the bound molecule but wasn't counted as whole. A molecule that settles there is held more firmly, and may face higher barriers, than is given. Its binding on ZrO₂ has these doubts. The face has rearranged under the bound molecule, in that 1 of its Zr–O bonds parted. The binding includes that, and no barrier to it was searched for. D3's coefficients for Mo switch near these structures, by a step of about 0.12 eV for each such atom, so HSE06-D3(BJ)'s values are less sure.", "r²SCAN+rVV10": 0.0, "rev-vdW-DF2": 0.1, "optB88-vdW": 0.0}, {"member": "MoO₂Br₂ [dibromodioxomolybdenum]", "note": "By r²SCAN+rVV10, on Mo(110) the precursor binds by 5.7 eV and stays, and is assumed to be taken up at every collision, which is an upper limit, as any barrier on its way in is left out. On Mo(110) its bound state already has a bond far longer than in the gas, and so is partly reacted. On ZrO₂ the precursor binds by 2.7 eV and stays, and is assumed to be taken up at every collision, which is an upper limit, as any barrier on its way in is left out. On ZrO₂ its bound state already has a bond far longer than in the gas, and so is partly reacted. On ZrO₂ the face has to rearrange to reach its bound state. Its calculated uptake is within tenfold on the two by all 3 methods. It's over 1 s⁻¹ on both by all 3 methods. Its binding on Mo(110) has these doubts. The bound molecule has a bond far longer than in the gas (Mo–O, by 23%), so it's only loosely called whole. Its binding on ZrO₂ has these doubts. The face has rearranged under the bound molecule, in that 1 of its Zr–O bonds parted. The binding includes that, and no barrier to it was searched for. The bound molecule has a bond far longer than in the gas (Mo–Br, by 27%), so it's only loosely called whole.", "r²SCAN+rVV10": 0.0, "rev-vdW-DF2": 0.0, "optB88-vdW": 0.0}, {"member": "MoO₂Cl₂ [dichlorodioxomolybdenum]", "note": "By r²SCAN+rVV10, on Mo(110) the precursor binds by 5.1 eV and stays, and is assumed to be taken up at every collision, which is an upper limit, as any barrier on its way in is left out. On Mo(110) its bound state already has a bond far longer than in the gas, and so is partly reacted. On ZrO₂ the precursor binds by 2.7 eV and stays, and is assumed to be taken up at every collision, which is an upper limit, as any barrier on its way in is left out. On ZrO₂ the face has to rearrange to reach its bound state. Its calculated uptake is within tenfold on the two by all 3 methods. It's over 1 s⁻¹ on both by all 3 methods. Its binding on Mo(110) has these doubts. The bound molecule has a bond far longer than in the gas (Mo–Cl, by 27%), so it's only loosely called whole. The single point of the bound molecule has a force of 0.18 eV/Å, where the run that made its structure had 0.02. That run had no spin, and the single point has moments. Its binding on ZrO₂ has these doubts. The face has rearranged under the bound molecule, in that 1 of its Zr–O bonds parted. The binding includes that, and no barrier to it was searched for.", "r²SCAN+rVV10": 0.0, "rev-vdW-DF2": 0.0, "optB88-vdW": 0.0}]}, {"quantity": "the precursor's binding energy on the first clean surface less that on the second, in eV, which is negative where the first binds it more strongly"}]}